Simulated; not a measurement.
{"formula": "Rb2Cu2MnCl6", "space_group": "C2/m", "property": "orbital make-up of the electronic states", "method": {"name": "r²SCAN+U+rVV10 (U = 1.7 eV on Mn), with Löwdin's projections of the states", "program": "our DFT code", "known_error": "In our tests on eleven compounds of Cr to Ni, VASP's U, which acts on other orbitals than our DFT code's, gave the d states 1 to 9 points more of the valence edge, in one made the lowest empty state another band's, and moved the d states' centre up by up to 0.4 eV and the anion's p down by up to 0.6 in the five where those were compared, while another choice of orbitals often changes a share by 10 to 60% of itself."}, "notes": ["Our DFT code projects the states on free atoms' orbitals, made orthogonal by Löwdin's method, and our own script averages over energy, so counts and shares are approximate.", "A shell's centre is the mean energy of the middle 80% of its filled states, over all its element's atoms, and its marks are the means around their 10% and 90% points. Its count includes its share of the bonds, so a formally empty shell has one too.", "Energies are from the valence-band top, and states are counted down to −12 eV, or −17 for Rb 4p and Cl 3p. A shell may have gaps between its marks, so its centre is a mean and needn't be a level. Weight in a distant band can pull a mark far out, and the centre too.", "The U lowers the filled states of the shell that it acts on and raises the empty ones, so these figures depend on its size.", "The shares of the highest filled and the lowest empty state are means over any states that are degenerate with them. Those within 0.3 eV can differ, since a flatter band nearby can outweigh that state.", "These states are calculated without spin–orbit coupling, which would split Rb 4p.", "The remaining notes are on the crystal's structure and ground state.", "r²SCAN binds monovalent Cu in halides too weakly against divalent Cu and the metal, by 0.3 to 0.5 eV for each Cu atom in our tests against measurement. So it makes the real CuCl, CuBr and CuI unstable, and halides with less Cu too stable.", "In our tests on five chlorides and bromides, the gap in r²SCAN with a U was up to 1.5 eV too narrow.", "r²SCAN+U+rVV10 can choose the wrong magnetic order, or give one to a crystal that really has none."], "caution": "Some of these results are doubtful; see the notes after them.", "values": {"filled_shells": {"Rb 4p": {"electrons_per_atom": 6.0, "centre_eV": -10.63, "lower_mark_eV": -10.7, "upper_mark_eV": -10.6}, "Cu 3d": {"electrons_per_atom": 9.8, "centre_eV": -0.94, "lower_mark_eV": -3.1, "upper_mark_eV": -0.2}, "Mn 3d": {"electrons_per_atom": 5.2, "centre_eV": -3.96, "lower_mark_eV": -5.5, "upper_mark_eV": -2.1}, "Cl 3p": {"electrons_per_atom": 5.7, "centre_eV": -3.7, "lower_mark_eV": -5.3, "upper_mark_eV": -1.8}}, "shares_within_0.3_eV_of_the_valence_band_top_percent": {"Cu 3d": 73, "Cl 3p": 23, "Mn 3d": 1, "the rest": 2}, "shares_within_0.3_eV_of_the_conduction_band_bottom_percent": {"Cl 3p": 8, "Cu 3d": 6, "Mn 3d": 2, "the rest": 84}, "shares_of_the_highest_filled_state_percent": {"Cu 3d": 68, "Cl 3p": 27, "Mn 3d": 3, "the rest": 2}, "shares_of_the_lowest_empty_state_percent": {"Cu 3d": 6, "Cl 3p": 5, "Mn 3d": 1, "the rest": 87}}, "structure": {"cell": {"a": 12.502, "b": 7.17, "c": 7.198, "beta": 121.27}, "sites": [["Rb", "4i", 0.2349, 0, 0.7126], ["Cu", "4i", 0.4397, 0, 0.2884], ["Mn", "2a", 0, 0, 0], ["Cl", "4i", 0.2376, 0, 0.1797], ["Cl", "8j", 0.0334, 0.2398, 0.2807]], "relaxed_in": "r²SCAN+U+rVV10 (U = 1.7 eV on Mn)", "starting_structure": "a calculated one from the Alexandria database"}, "ground_state": {"method": "r²SCAN+U+rVV10", "program": "our DFT code", "energy_above_hull_meV_per_atom": 42, "magnetic_order": "antiferromagnetic"}, "notes_on_the_results": {"notes": ["The highest energy at which Rb 4p holds most of the states is −10.56 eV, and the next band begins 4.00 eV above that.", "The rest of the states lies in shells that aren't named, such as most elements' outer s, or in no orbital, as between the atoms. At the conduction-band bottom it is so large that the named shells are a poor description. Most metals' empty p shells aren't projected on, so their neighbours' counts and shares take in part of that weight."]}, "run_times": {"this_property": ["Our DFT code, r²SCAN+U+rVV10 single point with density of states (22 atoms, 48 k-points, 384-point k-mesh for the density of states, spin-polarised): 2.9 min on 16 vCPUs (Intel Xeon)."]}}